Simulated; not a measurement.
{"formula": "Na2Mg2SbP", "space_group": "P4mm", "property": "effective masses", "method": {"name": "r²SCAN without spin–orbit coupling or phonons, as the bare bands' conductivity masses, averaged over each edge's carriers at 300 K", "program": "The DFT code and BoltzTraP2 26.3.1", "known_error": "In our tests against HSE06 with spin–orbit coupling, r²SCAN's mean masses were 8% off for the electrons of 12 semiconductors and 13% off for the holes of nine, which were mostly too light."}, "notes": ["A carrier's mass is the harmonic mean over directions.", "The distance to the next band is the least at one k-point, among the states within 0.1 eV of the edge.", "Spin–orbit coupling on its heavy atoms can change the masses markedly.", "Coordinates of k are in the reciprocal axes of the conventional cell.", "The remaining notes are on the crystal's structure and ground state.", "The gap in r²SCAN is typically 20 to 30% too narrow, by our tests.", "With spin–orbit coupling a gap in r²SCAN is usually too narrow, so it needn't be nearer the real one than the gap without."], "caution": "Some of these results are doubtful; see the notes after them.", "values": {"electron_mass_mₑ": 0.32, "electron_masses_by_direction_mₑ": {"in the ab plane": 0.28, "along c": 0.45}, "electron_density_of_states_mass_mₑ": 0.31, "effective_density_of_conduction_states_at_300_K_per_cm3": 4.4e+18, "conduction_bottom_at": "Γ", "distance_to_the_next_conduction_band_eV": 1.09, "hole_mass_mₑ": 0.54, "hole_masses_by_direction_mₑ": {"in the ab plane": 0.38, "along c": 4.5}, "hole_density_of_states_mass_mₑ": 4.2, "effective_density_of_valence_states_at_300_K_per_cm3": 2.2e+20, "valence_top_at": "near k = (0.21, 0, 0)", "distance_to_the_next_valence_band_eV": 0.0}, "structure": {"cell": {"a": 4.47, "c": 7.294}, "sites": [["Na", "1a", 0, 0, 0], ["Na", "1b", 0.5, 0.5, 0.2669], ["Mg", "2c", 0.5, 0, 0.6594], ["Sb", "1a", 0, 0, 0.4192], ["P", "1b", 0.5, 0.5, 0.8534]], "relaxed_in": "r²SCAN", "starting_structure": "a calculated one from the Open Quantum Materials Database"}, "ground_state": {"method": "r²SCAN", "program": "dft", "energy_above_hull_meV_per_atom": 32, "magnetic_order": "none"}, "notes_on_the_results": {"notes": ["With spin–orbit coupling the valence top is at Γ, so the holes' masses may differ from these."]}, "run_times": {"this_property": ["r²SCAN single point with band energies, 5 runs (6 atoms, 64 k-points): from 6 s (bands at 1 k-point) to 32 s (bands at 257 k-points) on 4 vCPUs (Intel Xeon), summing to 97 s.", "r²SCAN single point with band energies, 2 runs (6 atoms, 64 k-points, bands at 320 k-points): 8 to 9 s each on 16 vCPUs (Intel Xeon).", "BoltzTraP2, band interpolation and Boltzmann transport (6 atoms, 3 bands, 721 irreducible k-points): 23 s on 4 vCPUs (AMD EPYC).", "Together these used 13 vCPU-minutes."]}}